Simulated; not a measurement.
{"formula": "CsTl2Sn2Cl7", "space_group": "Imm2", "property": "spin–orbit splittings at the band edges", "method": {"name": "r²SCAN with spin–orbit coupling", "program": "dft", "known_error": "In our tests on 11 semiconductors with no atom heavier than tellurium, r²SCAN's split-off energies were typically 5% under the measured ones (in Carrier and Wei, arXiv:cond-mat/0403409), while its gaps are usually too narrow, and its spin splittings have had only one test against measurement (Sakano et al., arXiv:1205.3005)."}, "notes": ["The bands, and so the gap, were made self-consistent with spin–orbit coupling, with no atom moved.", "Coordinates of k are in the reciprocal axes of the conventional cell.", "The remaining notes are on the crystal's structure and ground state.", "Without spin–orbit coupling, the gap in r²SCAN+rVV10 of a halide of Tl or Pb is typically about 10% too narrow.", "With spin–orbit coupling a gap in r²SCAN+rVV10 is usually too narrow, so it needn't be nearer the real one than the gap without."], "structure": {"cell": {"a": 5.564, "b": 23.523, "c": 6.188}, "sites": [["Cs", "2a", 0, 0, 0], ["Tl", "4d", 0, 0.2848, 0.4106], ["Sn", "4d", 0, 0.388, 0.009], ["Cl", "2b", 0, 0.5, 0.1032], ["Cl", "4d", 0, 0.1104, 0.5028], ["Cl", "4d", 0, 0.2677, 0.8877], ["Cl", "4d", 0, 0.4108, 0.6123]], "relaxed_in": "r²SCAN+rVV10", "starting_structure": "a calculated one from the Alexandria database"}, "values": {"r²SCAN_gap_without_the_coupling_eV": 2.44, "r²SCAN_gap_with_the_coupling_eV": 2.26, "valence_top_at": "zone-boundary point k = (0.5, 0.5, 0.5)", "conduction_bottom_at": "near k = (0.36, 0.49, 0.5)", "valence_spin_splitting_meV": 30, "conduction_spin_splitting_meV": 61}, "ground_state": {"method": "r²SCAN+rVV10", "program": "dft", "energy_above_hull_meV_per_atom": 62, "magnetic_order": "none"}, "notes_on_the_results": {"notes": ["Without the coupling, neither edge is a threefold level that lies clear of the other bands, so no split-off energy is given.", "Spins at the valence edge: the band's two branches lie 30 meV apart, with their spins along [0 0 1]. The edge is a valley away from the k-points at which time reversal makes them meet, so it has no linear coefficient. Of such points the band comes nearest to the edge at the zone-boundary point k = (0.5, 0, 0.5), 15 meV lower, near which its branches part by 2αk, with α of 0.29 eV Å roughly along [3 0 1], 0.18 along [0 1 0], and next to nothing at right angles to both.", "Spins at the conduction edge: the band's two branches lie 61 meV apart. The edge is a valley away from the k-points at which time reversal makes them meet, so it has no linear coefficient. Of such points the band comes nearest to the edge at the zone-boundary point k = (0.5, 0, 0.5), 72 meV higher, near which its branches part by 2αk, with α of 0.98 eV Å roughly along [1 0 0], 0.42 along [0 1 0], and next to nothing at right angles to both."]}, "run_times": {"this_property": ["r²SCAN single point, 2 runs (12 atoms): 17 s (25 k-points) and 30 s (100 k-points) on 4 vCPUs (Intel Xeon).", "r²SCAN single point with band energies (12 atoms, 25 k-points, bands at 49 k-points): 13 s on 16 vCPUs (Intel Xeon).", "r²SCAN single point with band energies, 2 runs (12 atoms, 25 k-points): 24 s (bands at 15 k-points) and 29 s (bands at 27 k-points) on 4 vCPUs (Intel Xeon).", "r²SCAN+SOC single point with band energies (12 atoms, 25 k-points, with a search for the band edges over many further k-points): 66 s on 16 vCPUs (Intel Xeon).", "Together these used 28 vCPU-minutes."]}}